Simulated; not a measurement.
{"formula": "NdCuW2O8", "space_group": "P-1", "property": "Seebeck coefficient against doping and temperature", "of": {"carriers": "holes"}, "method": {"name": "Boltzmann equation at a constant relaxation time, on r²SCAN's bands with spin–orbit coupling", "program": "VASP 6.6.1 and BoltzTraP2 26.3.1", "known_error": "In our only tests with gaps over 1 eV in r²SCAN, on three oxides and TiCoSb, whose gaps reach 2.2 eV, it fell short of all 14 measured coefficients, typically by a third."}, "notes": ["The bands are VASP's, with its own PAW files, since our DFT code can't give spin–orbit coupling with the PAW files that we made to hold 4f in the core. So their gap without the coupling can differ from the ground state's.", "BoltzTraP2 interpolated the bands from 244 k-points that symmetry leaves distinct, and misses further points near the edges by about 1 meV.", "Each mass is that of one parabolic band with as many holes and the same conductivity or Seebeck coefficient. Those are of the holes alone, and count the undoped crystal's own among them.", "The values without an axis are for grains of all orientations side by side. In so low a symmetry the axes are the conductivity's principal ones, which are found anew at each doping and temperature.", "While one sign of carrier conducts, the coefficient depends on how the relaxation time changes with energy, and not on its length. The second set of values has scattering in proportion to the density of states, which in doped crystals missed measurements by more, nearly always falling short, and sometimes had the wrong sign.", "The highest power factor is sought among the dopings of 10¹⁷ to 10²¹ per cm³ that give the coefficient the carriers' own sign, and leave the Fermi level within 0.5 eV of the gap.", "Doping only moves the Fermi level in the static crystal's bands, which is crude at 10²¹ per cm³. Phonon drag and polarons are left out, and whether the crystal can be so doped or so heated isn't calculated.", "The remaining notes are on the crystal's structure and ground state.", "Nd is calculated as trivalent, with its 4f electrons held in the core, so their moment and levels are left out. Its PAW file is pslibrary's, regenerated with an added f projector that was set by agreement with VASP.", "r²SCAN binds monovalent Cu in oxides too weakly against divalent Cu and the metal, by about 0.1 eV for each Cu atom in our test against measurement. So it makes Cu₂O unstable against CuO and Cu, though the real one is stable.", "r²SCAN puts Cu's and Ag's filled d levels too high, so such a compound's gap is typically 0.8 to 1.5 eV too narrow, and can close.", "The ground state's values with spin–orbit coupling are our DFT code's without it, plus the changes that VASP finds in r²SCAN, since our DFT code can't add it with our PAW files that hold 4f electrons in the core."], "caution": "Some of these results are doubtful; see the notes after them.", "structure": {"cell": {"a": 4.984, "b": 6.048, "c": 6.256, "alpha": 109.22, "beta": 92.51, "gamma": 111.18}, "sites": [["Nd", "1a", 0, 0, 0], ["Cu", "1f", 0.5, 0, 0.5], ["W", "2i", 0.2435, 0.4772, 0.6652], ["O", "2i", 0.0266, 0.6879, 0.66], ["O", "2i", 0.0126, 0.2579, 0.7756], ["O", "2i", 0.4641, 0.2976, 0.5224], ["O", "2i", 0.5068, 0.2759, 0.0836]], "relaxed_in": "r²SCAN", "starting_structure": "a calculated one from the Materials Project"}, "values": {"net_doping_per_cm3": [1e+18, 1e+19, 1e+20, 1e+21], "seebeck_coefficient_microvolt_per_K": {"300 K": [674, 476, 282, 113], "600 K": [753, 555, 357, 163], "900 K": [690, 582, 384, 185]}, "seebeck_coefficient_with_scattering_by_density_of_states_microvolt_per_K": {"300 K": [596, 398, 207, 56], "600 K": [695, 497, 300, 114], "900 K": [546, 540, 344, 148]}, "seebeck_coefficient_by_axis_microvolt_per_K": {"best conducting": {"300 K": [677, 480, 286, 119], "600 K": [758, 559, 362, 167], "900 K": [708, 586, 388, 188]}, "second": {"300 K": [678, 480, 285, 109], "600 K": [750, 552, 354, 159], "900 K": [737, 578, 380, 180]}, "third": {"300 K": [639, 441, 247, 93], "600 K": [740, 542, 345, 160], "900 K": [417, 575, 381, 185]}}, "conductivity_over_relaxation_time_1e18_per_ohm_m_s": {"300 K": [0.0063, 0.062, 0.61, 4.8], "600 K": [0.004, 0.04, 0.4, 3.4], "900 K": [0.003, 0.028, 0.28, 2.5]}, "conductivity_over_relaxation_time_by_axis_1e18_per_ohm_m_s": {"best conducting": {"300 K": [0.0098, 0.098, 0.95, 8.0], "600 K": [0.0065, 0.065, 0.64, 5.7], "900 K": [0.0049, 0.047, 0.46, 4.1]}, "second": {"300 K": [0.007, 0.07, 0.68, 5.4], "600 K": [0.0045, 0.045, 0.44, 3.7], "900 K": [0.0032, 0.031, 0.3, 2.7]}, "third": {"300 K": [0.002, 0.02, 0.19, 1.1], "600 K": [0.001, 0.01, 0.1, 0.82], "900 K": [0.00089, 0.0071, 0.07, 0.61]}}, "undoped_seebeck_coefficient_microvolt_per_K": {"900 K": -552}, "undoped_seebeck_coefficient_with_scattering_by_density_of_states_microvolt_per_K": {"900 K": -710}, "undoped_seebeck_coefficient_by_axis_microvolt_per_K": {"best conducting": {"900 K": -520}, "second": {"900 K": -799}, "third": {"900 K": -184}}, "undoped_conductivity_over_relaxation_time_1e18_per_ohm_m_s": {"900 K": 0.0016}, "undoped_conductivity_over_relaxation_time_by_axis_1e18_per_ohm_m_s": {"best conducting": {"900 K": 0.0024}, "second": {"900 K": 0.0016}, "third": {"900 K": 0.00087}}, "undoped_carriers_of_each_sign_per_cm3": {"900 K": 1.1e+17}, "fermi_level_below_the_valence_band_top_eV": {"300 K": [-0.14, -0.08, -0.02, 0.07], "600 K": [-0.35, -0.23, -0.11, 0.03], "900 K": [-0.57, -0.4, -0.22, -0.03]}, "conductivity_mass_in_electron_masses": {"300 K": [4.5, 4.5, 4.7, 5.8], "600 K": [7.0, 7.0, 7.1, 8.3], "900 K": [10, 10, 10, 11]}, "seebeck_mass_in_electron_masses": {"300 K": [4.0, 4.0, 4.1, 4.2], "600 K": [3.7, 3.7, 3.7, 3.5], "900 K": [3.1, 3.1, 3.1, 2.8]}, "highest_power_factor_over_relaxation_time_1e10_W_per_m_K2_s": {"300 K": 6.9, "600 K": 9.3, "900 K": 8.5}, "doping_at_that_power_factor_per_cm3": {"300 K": 5e+20, "600 K": 7e+20, "900 K": 9e+20}, "seebeck_coefficient_at_that_power_factor_microvolt_per_K": {"300 K": 160, "600 K": 189, "900 K": 198}, "gap_of_these_bands_eV": 1.42}, "ground_state": {"method": "r²SCAN", "program": "our DFT code", "energy_above_hull_meV_per_atom": 35, "magnetic_order_without_4f_moments": "none"}, "notes_on_the_results": {"notes": ["The undoped crystal's own electrons and holes change the coefficient by 10 μV/K or more up to 10¹⁸ per cm³ at 900 K, and the second set's often at heavier doping and lower temperature too. Those values hang on the gap, and on giving electrons and holes the same relaxation time. r²SCAN usually makes a gap too narrow. In our DFT code and without spin–orbit coupling, HSE06 gives these bands a gap of 2.52 eV.", "The bands have a gap of 1.42 eV, against a gap of 1.46 eV without spin–orbit coupling. The 4f electrons of Nd are held in the core. That leaves out their moments, which would scatter the carriers, and their levels, which may lie in the gap and trap them.", "Within 0.3 eV of their top, the valence bands have maxima at the zone-boundary point k = (0.5, −0.5, 0) (one valley). Here k is in the reciprocal axes of the conventional cell. Valleys with a barrier of under 15 meV between them count as one.", "The undoped values hang on the gap, and the coefficient above all on the assumption that electrons and holes have the same relaxation time. At 300 and 600 K the gap is too wide for the sums to give them."]}, "run_times": {"this_property": ["VASP, r²SCAN single point (12 atoms, 36 k-points, light settings): 1.7 min on 4 vCPUs (AMD EPYC).", "VASP, r²SCAN single point (12 atoms, 150 k-points): 2.3 min on 16 vCPUs (Intel Xeon).", "VASP, r²SCAN single point with band energies (12 atoms, 64 k-points, bands at 344 k-points): 6.0 min on 16 vCPUs (Intel Xeon).", "VASP, r²SCAN+SOC single point with band energies, 2 runs (12 atoms, 64 k-points): 22 min (bands at 122 k-points) and 31 min (bands at 162 k-points) on 16 vCPUs.", "BoltzTraP2, band interpolation and Boltzmann transport (12 atoms, 10 bands, 244 irreducible k-points): 5 s on 4 vCPUs (AMD EPYC).", "BoltzTraP2, band interpolation and search for valleys (12 atoms, 10 bands, 244 irreducible k-points): 3 s on 4 vCPUs (AMD EPYC).", "Together these used 16 vCPU-hours."]}}